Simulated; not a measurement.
{"material": "Fm-3m ZrN(100) on Fm-3m Pd(111)", "family": "joints between two conductors", "design": {"substrate": "Pd", "film": "ZrN", "fit": 1}, "method": "One abrupt interface between two stoichiometric slabs in vacuum, at 0 K, with the film strained to the substrate. Indices are on the axes of each space group's standard setting. Each crystal was relaxed beforehand in r²SCAN+rVV10 in VASP. The learned potential PET-MAD ranked its faces and endings, and with D3 chose the arrangement, and but for magnetic metals and some other magnets set the film's thinning and inner displacements and each slab's far face, which DFT holds as they are. r²SCAN+rVV10 in our DFT code (PAW, 480 eV, dipole correction) relaxed up to 6 Å on each side of the interface, and the same atoms of each slab alone, for up to three pairs of endings. The values are those of the pair with the highest work of separation less the cost of its two cuts, which is the potential's less what the bare slabs gain in DFT.", "check_against_measurements": {"summary": "The works were compared with published values for 30 pairs. The 6 pairs of solid elements, whose values rest on estimated surface energies, were 0.27 J/m² off (root mean square), but the 24 of a metal on a carbide, nitride or boride, mostly measured as liquid drops and then raised by 28% (the median by which the solid metals' calculated surface energies exceed their liquids' measured surface tensions), were 1.3 J/m² too high on average, and their differences hardly beat predicting none (1.15 against 1.26 J/m²). The work functions of 41 faces, nearly all of elements, were 0.31 eV off, and 0.11 eV too low on average. Works between other compounds, and the distance, are unchecked. About a fifth of the library was added after this comparison: most of its magnets, ordered alloys and semimetals, every crystal of over 24 atoms, and those with Pr, Nd or a noble gas.", "properties": {"work of separation": {"bar": "missed, with an error in a change of 1.18 J/m², against a bar of 0.45 and 1.44 for predicting no change", "least_change_taken_as_resolved": "1.45 J/m²"}, "contact potential": {"bar": "missed, with an error in a change of 0.41 eV, against a bar of 0.30 and 0.82 for predicting no change", "least_change_taken_as_resolved": "0.45 eV"}}}, "warnings": ["Nothing tests how far the two crystals would react in time, or whether this interface could be grown. Other faces, endings or oxygen contents can give very different values."], "substrate": {"formula": "Pd", "space_group": "Fm-3m", "lattice_lengths_A": [3.897, 3.897, 3.897], "face": "(111)", "cells_in_the_ending": 1, "outer_planes_before_relaxing": "Pd, Pd at 2.3 Å", "bare_work_function_eV": 5.33}, "film": {"formula": "ZrN", "space_group": "Fm-3m", "lattice_lengths_A": [4.58, 4.58, 4.58], "face": "(100)", "cells_in_the_ending": 1, "outer_planes_before_relaxing": "ZrN, ZrN at 2.3 Å", "on_the_relaxed_bare_face": "each element's outermost atom lies at a depth of 0.0 Å for N and 0.1 Å for Zr", "note": "The lattice lengths are the unstrained crystal's, and the bare levels the strained film's.", "bare_work_function_eV": 2.23}, "fit": "3 cells of ZrN(100) on 5 of Pd(111), with [001] along [1-21], in 32.9 Å² and 66 atoms; the film is strained by +4.2% and +0.3% in the plane and −0.5% along its normal", "values": {"work_of_separation_J_per_m2": 3.32, "shortest_distance_across_A": 2.64, "contact_potential_eV": -3.09}, "standard_errors": {}, "definitions": {"work_of_separation_J_per_m2": "The energy to part the interface into two relaxed slabs, with the film still strained.", "shortest_distance_across_A": "The shortest distance between an atom of the substrate and one of the film.", "contact_potential_eV": "The film's work function less the substrate's, on the bare faces that join."}, "search": ["the learned potential PET-MAD, with D3's dispersion, relaxed 32 placings, and has a work of separation of 3.43 J/m² for this one", "ZrN ends, before relaxing and in one cell of its face, in ZrN, ZrN at 2.3 Å"], "other_endings": [], "bonding": "shortest distance across 2.64 Å (Zr–Pd, the film's atom first); contacts within 1.17 times their covalent radii and 0.7 Å of both atoms' shortest: Zr–Pd 27.4 per nm² at 2.64–3.21 Å", "structure": {"cell_A": [[0.0, 4.773, 0.0], [-6.889, -2.387, 0.0], [0.0, 0.0, 38.4]], "symbols": "Pd Pd Pd Pd Pd Pd Pd Pd Pd Pd Pd Pd Pd Pd Pd Pd Pd Pd Pd Pd Pd Pd Pd Pd Pd Pd Pd Pd Pd Pd Zr N Zr N Zr N Zr N Zr N Zr N Zr N Zr N Zr N Zr N Zr N Zr N Zr N Zr N Zr N Zr N Zr N Zr N", "substrate_atoms": 30, "positions_from_the_learned_potential_A": [[-4.13, 0.8, 6.6], [-5.51, 1.59, 8.86], [0.0, 4.77, 11.09], [-4.13, 0.79, 13.32], [-5.51, 1.59, 15.56], [-5.52, -0.01, 17.86], [-1.38, 0.8, 6.6], [-2.75, 1.59, 8.86], [-4.13, 2.39, 11.09], [-1.38, 0.8, 13.3], [-2.76, 1.59, 15.56], [-2.75, -0.01, 17.86], [-2.75, 3.18, 6.6], [-4.13, -0.8, 8.86], [-5.51, -0.0, 11.09], [-2.76, 3.18, 13.32], [-4.13, -0.81, 15.57], [-4.13, 2.36, 17.86], [-5.51, -1.59, 6.6], [-6.89, -0.8, 8.86], [-1.38, 2.39, 11.09], [-5.51, -1.59, 13.31], [-6.89, -0.78, 15.54], [-0.01, 0.03, 17.83], [-6.89, 0.8, 6.6], [-1.38, 3.97, 8.86], [-2.76, -0.0, 11.09], [-6.89, 0.8, 13.3], [-1.38, 4.0, 15.54], [-1.36, 2.42, 17.83], [-6.47, -1.08, 31.62], [-4.18, -1.08, 31.8], [-6.47, 1.3, 29.45], [-6.47, -1.08, 29.48], [-6.47, -1.08, 27.19], [-1.88, 1.3, 27.19], [-6.47, 1.3, 24.91], [-6.47, -1.08, 24.91], [-6.48, -1.09, 22.62], [-6.47, 1.3, 22.55], [-6.48, 1.26, 20.18], [-6.48, -1.07, 20.48], [-4.18, 1.3, 31.62], [-1.88, 1.3, 31.8], [-4.18, -1.08, 29.45], [-4.18, 1.3, 29.48], [-4.18, 1.3, 27.19], [-6.47, 1.3, 27.19], [-4.18, -1.08, 24.91], [-4.18, 1.3, 24.91], [-4.18, 1.31, 22.62], [-4.18, -1.08, 22.55], [-4.18, -1.04, 20.18], [-4.18, 1.29, 20.47], [-1.88, 3.69, 31.62], [-6.47, 1.3, 31.8], [-1.88, 1.3, 29.45], [-1.88, 3.69, 29.48], [-1.88, 3.69, 27.19], [-4.18, -1.08, 27.19], [-1.88, 1.3, 24.91], [-1.88, 3.69, 24.91], [-1.88, 3.69, 22.62], [-1.88, 1.3, 22.55], [-1.88, 1.27, 20.18], [-1.88, 3.69, 20.48]], "relaxed_positions_A": [[-4.13, 0.8, 6.6], [-5.51, 1.59, 8.86], [0.0, 4.77, 11.09], [-4.15, 0.77, 13.33], [-5.57, 1.59, 15.56], [-5.57, 0.0, 17.84], [-1.38, 0.8, 6.6], [-2.75, 1.59, 8.86], [-4.13, 2.39, 11.09], [-1.4, 0.78, 13.3], [-2.82, 1.59, 15.56], [-2.83, 0.0, 17.84], [-2.75, 3.18, 6.6], [-4.13, -0.8, 8.86], [-5.51, 0.0, 11.09], [-2.78, 3.16, 13.32], [-4.19, -0.82, 15.57], [-4.2, 2.37, 17.9], [-5.51, -1.59, 6.6], [-6.89, -0.8, 8.86], [-1.38, 2.39, 11.09], [-5.53, -1.61, 13.32], [-6.95, -0.79, 15.54], [-0.09, 0.03, 17.83], [-6.89, 0.8, 6.6], [-1.38, 3.97, 8.86], [-2.76, 0.0, 11.09], [-6.91, 0.78, 13.3], [-1.44, 3.98, 15.54], [-1.42, 2.41, 17.83], [-6.48, -1.09, 31.62], [-4.18, -1.09, 31.8], [-6.48, 1.29, 29.45], [-6.48, -1.09, 29.49], [-6.48, -1.09, 27.19], [-1.89, 1.29, 27.19], [-6.48, 1.29, 24.91], [-6.48, -1.09, 24.91], [-6.48, -1.1, 22.62], [-6.48, 1.3, 22.57], [-6.48, 1.26, 20.16], [-6.48, -1.09, 20.5], [-4.18, 1.29, 31.62], [-1.89, 1.29, 31.8], [-4.18, -1.09, 29.45], [-4.18, 1.29, 29.49], [-4.18, 1.29, 27.19], [-6.48, 1.29, 27.19], [-4.18, -1.09, 24.91], [-4.18, 1.29, 24.91], [-4.18, 1.31, 22.62], [-4.18, -1.1, 22.56], [-4.19, -1.04, 20.18], [-4.19, 1.28, 20.5], [-1.89, 3.68, 31.62], [-6.48, 1.29, 31.8], [-1.89, 1.29, 29.45], [-1.89, 3.68, 29.49], [-1.89, 3.68, 27.19], [-4.18, -1.09, 27.19], [-1.89, 1.29, 24.91], [-1.89, 3.68, 24.91], [-1.89, 3.68, 22.62], [-1.89, 1.3, 22.56], [-1.89, 1.26, 20.16], [-1.88, 3.69, 20.5]], "largest_force_eV_per_A": 0.015}, "run_times": ["structure search with the learned potential PET-MAD and D3 (66 atoms): 99 s on 16 vCPUs (AMD EPYC).", "r²SCAN+rVV10 relaxation of a slab in our DFT code, 3 runs (30 to 66 atoms): 27 to 314 s each on 16 vCPUs (AMD EPYC, Intel Xeon).", "r²SCAN+rVV10 single point of a slab in our DFT code, 3 runs (30 to 66 atoms): 63 to 262 s each on 16 vCPUs (AMD EPYC, Intel Xeon)."]}